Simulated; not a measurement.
{"formula": "Sr6Si2NF", "space_group": "Fm-3m", "property": "Bader charges", "method": {"name": "r²SCAN+rVV10, with Bader's analysis of the density", "program": "our DFT code", "known_error": "In our tests on over 100 crystals, our DFT code's and VASP's mean charges of an element differed by 0.01 e in the median, and by about 0.3 e at most, in perchlorates, where our DFT code's match a calculation with all the electrons."}, "notes": ["A Bader charge is not an oxidation state: in a salt it's usually smaller, and in an alloy it also counts how the atoms share the space.", "Our own script averages the atoms' charges, and gives any maximum of the density on a bond between two like atoms of a non-metal or metalloid to those atoms."], "caution": "The crystal's structure or ground state is in some doubt; see the notes after the results.", "structure": {"cell": {"a": 10.157}, "sites": [["Sr", "24e", 0.2434, 0, 0], ["Si", "8c", 0.25, 0.25, 0.25], ["N", "4a", 0, 0, 0], ["F", "4b", 0.5, 0.5, 0.5]], "relaxed_in": "r²SCAN+rVV10", "starting_structure": "a calculated one from the Alexandria database"}, "values": {"mean_charges_e": {"Sr": 1.31, "Si": -2.49, "N": -1.99, "F": -0.92}, "mean_basin_volumes_Å3": {"Sr": 20.6, "Si": 53.2, "N": 17.8, "F": 14.0}}, "ground_state": {"method": "r²SCAN+rVV10", "program": "our DFT code", "energy_above_hull_meV_per_atom": 20, "magnetic_order": "none"}, "notes_on_the_results": {"notes": ["The remaining notes are on the crystal's structure and ground state.", "In r²SCAN+rVV10, a gap as narrow as this crystal's is often half the real one, or less."]}, "run_times": {"this_property": ["Our DFT code, r²SCAN+rVV10 single point with Bader charges (10 atoms, 6×6×6 k-mesh): 14 s on 4 vCPUs (AMD EPYC)."]}}